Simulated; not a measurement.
{"formula": "CaPb2Cl6", "space_group": "P4_2/mnm", "property": "electric field gradients and quadrupole couplings", "method": {"name": "r²SCAN+rVV10", "program": "dft", "known_error": "In our tests on 74 crystals, 83 quadrupole couplings of various elements lay typically 10% from the measured ones, and within 25% four times in five, though small ones can be far off."}, "notes": ["The gradients are for atoms at rest. Vzz is the tensor's principal value of largest size. A coupling is the size of eQVzz/h, for the isotope's tabulated quadrupole moment Q (Stone, IAEA, INDC(NDS)-0833, 2021). A site's number counts its element's sites in the structure's order.", "Spin–orbit coupling is left out, which can move the gradients at and beside Pb. In our tests it moved some heavy elements' by next to nothing, and Bi's in Bi₂Se₃ by over half.", "We haven't compared a gradient at Pb with measurement, so the known error doesn't cover it.", "The remaining notes are on the crystal's structure and ground state.", "Without spin–orbit coupling, the gap in r²SCAN+rVV10 of a halide of Tl or Pb is typically about 10% too narrow.", "With spin–orbit coupling a gap in r²SCAN+rVV10 is usually too narrow, so it needn't be nearer the real one than the gap without."], "caution": "Some of these results are doubtful; see the notes after them.", "structure": {"cell": {"a": 6.584, "c": 12.983}, "sites": [["Ca", "2a", 0, 0, 0], ["Pb", "4e", 0, 0, 0.3336], ["Cl", "4f", 0.2934, 0.2934, 0], ["Cl", "8j", 0.3078, 0.3078, 0.3407]], "relaxed_in": "r²SCAN+rVV10", "starting_structure": "a calculated one from the Alexandria database"}, "values": {"sites": {"Ca": {"Vzz_1e21_V_per_m2": 0.81, "asymmetry": 0.92, "isotope": "43Ca", "quadrupole_coupling_size_MHz": 0.8, "highest_NQR_line_MHz": 0.156}, "Pb": {"Vzz_1e21_V_per_m2": 5.81, "asymmetry": 0.73}, "Cl1": {"Vzz_1e21_V_per_m2": -6.84, "asymmetry": 0.19, "Vzz_axis": "at right angles to c", "isotope": "35Cl", "quadrupole_coupling_size_MHz": 13.5, "highest_NQR_line_MHz": 6.79}, "Cl2": {"Vzz_1e21_V_per_m2": -6.44, "asymmetry": 0.68, "Vzz_axis": "at right angles to c", "isotope": "35Cl", "quadrupole_coupling_size_MHz": 12.7, "highest_NQR_line_MHz": 6.83}}}, "ground_state": {"method": "r²SCAN+rVV10", "program": "dft", "energy_above_hull_meV_per_atom": 62, "magnetic_order": "none"}, "notes_on_the_results": {"notes": ["By Löwdin's projections, Cl1's p orbital along the axis of Vzz holds 1.93 electrons, and the two across it 1.79 each on average; Cl2's p orbital along the axis of Vzz holds 1.93 electrons, and the two across it 1.79 each on average. These counts move charge from anions to cations, so they compare only between sites with like neighbours, and to about 0.03 electron. In our tests an imbalance of under 0.2 electron followed the gradient poorly.", "Where the asymmetry is near 1, Vzz's sign and axis say little."]}, "run_times": {"this_property": ["r²SCAN+rVV10 single point with electric field gradients (18 atoms, 64 k-points): 26 s on 4 vCPUs (Intel Xeon).", "r²SCAN+rVV10 single point (18 atoms, 64 k-points): 77 s on 4 vCPUs (Intel Xeon).", "Together these used 6.9 vCPU-minutes."]}}